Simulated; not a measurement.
{"formula": "Ba2Pt4Ga3Si", "space_group": "P-4m2", "property": "orbital make-up of the electronic states", "method": {"name": "r²SCAN, with Löwdin's projections of the states", "program": "our DFT code", "known_error": "In our tests on 61 crystals, our DFT code and VASP agreed within 0.05 eV on a centre and 1 point on a share nine times in ten, but another choice of orbitals often changes a share by 10 to 60% of itself, and typically moves a centre by 0.1 eV, or by 0.3 for an early metal's d and 0.7 for a metal's p."}, "notes": ["Our DFT code projects the states on free atoms' orbitals, made orthogonal by Löwdin's method, and our own script averages over energy, so counts and shares are approximate.", "A shell's centre is the mean energy of the middle 80% of its filled states, over all its element's atoms, and its marks are the means around their 10% and 90% points. Its count includes its share of the bonds, so a formally empty shell has one too.", "Energies are from the Fermi level, and states are counted down to −12 eV, or −17 for Ba 5p, Ga 4s, Ga 4p and Si 3p. A shell may have gaps between its marks, so its centre is a mean and needn't be a level. Weight in a distant band can pull a mark far out, and the centre too.", "Densities of states are of both spins, and are converged to about 5%, except beside narrow peaks and in dips. Those at the Fermi level are averaged over about 0.1 eV, so beside a steep edge they take in its tail.", "The rest of the states lies in shells that aren't named, such as most elements' outer s, or in no orbital, as between the atoms. Most metals' empty p shells aren't projected on, so their neighbours' counts and shares take in part of that weight.", "The empty d shell of Ba is projected on for the shares, and not for the counts.", "The d shell of Ba is wide enough to take in part of the neighbours' states, so its weight at the Fermi level can be too high.", "These states are calculated without spin–orbit coupling, which would split Ba 5p and Pt 5d."], "values": {"filled_shells": {"Ba 5p": {"electrons_per_atom": 5.9, "centre_eV": -13.16, "lower_mark_eV": -13.4, "upper_mark_eV": -11.4}, "Pt 5d": {"electrons_per_atom": 9.1, "centre_eV": -3.4, "lower_mark_eV": -5.0, "upper_mark_eV": -2.0}, "Ga 4s": {"electrons_per_atom": 1.4, "centre_eV": -6.47, "lower_mark_eV": -8.6, "upper_mark_eV": -1.3}, "Ga 4p": {"electrons_per_atom": 2.2, "centre_eV": -3.32, "lower_mark_eV": -8.0, "upper_mark_eV": -0.4}, "Si 3p": {"electrons_per_atom": 2.9, "centre_eV": -3.24, "lower_mark_eV": -6.9, "upper_mark_eV": -0.3}}, "states_at_the_fermi_level_per_eV_per_atom": 0.54, "mean_states_per_eV_per_atom_in_ranges_from_the_fermi_level": {"−1.5 to 0 eV": 0.43, "−0.3 to 0 eV": 0.57, "0 to 0.3 eV": 0.45, "0 to 1.5 eV": 0.45}, "shares_at_the_fermi_level_percent": {"Ga 4p": 26, "Pt 5d": 26, "Ba 5d": 19, "Si 3p": 14, "Ga 4s": 5, "the rest": 10}, "states_at_the_fermi_level_per_eV_per_atom_of_its_element": {"Ba 5d": 0.51, "Pt 5d": 0.35, "Ga 4s": 0.088, "Ga 4p": 0.47, "Si 3p": 0.77}}, "structure": {"cell": {"a": 4.497, "c": 10.227}, "sites": [["Ba", "2g", 0, 0.5, 0.2489], ["Pt", "1a", 0, 0, 0], ["Pt", "1b", 0.5, 0.5, 0], ["Pt", "2g", 0, 0.5, 0.6145], ["Ga", "1c", 0.5, 0.5, 0.5], ["Ga", "2g", 0, 0.5, 0.8782], ["Si", "1d", 0, 0, 0.5]], "relaxed_in": "r²SCAN", "starting_structure": "a calculated one from the Alexandria database"}, "ground_state": {"method": "r²SCAN", "program": "our DFT code", "energy_above_hull_meV_per_atom": 86, "magnetic_order": "none"}, "notes_on_the_results": {"notes": ["Within 1.5 eV of the Fermi level the density of states, per eV and atom and averaged over about 0.1 eV, is highest (0.56) at −0.20 eV. Within 1.5 eV of the Fermi level it is lowest (0.26) at the lower end of that range."]}, "run_times": {"this_property": ["Our DFT code, r²SCAN single point with density of states, 2 runs (10 atoms, 256 k-points, 1,575-point k-mesh for the density of states): 39 s each on 16 vCPUs (AMD EPYC).", "Of these, the runs added for the analysis of the shells (methods run: r²SCAN) used 10 vCPU-minutes.", "Of these, the runs added for the analysis of the Fermi level (methods run: r²SCAN) used 10 vCPU-minutes.", "A calculation may also rest on runs that weren't added for it."]}}